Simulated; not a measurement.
{"formula": "CuMnPtO6", "space_group": "P-31c", "property": "relaxed structure and formation energy", "method": {"name": "r²SCAN", "program": "our DFT code", "known_error": "On oxides and halides in our tests, it missed measured formation enthalpies by 0.07 eV per atom and volumes by 1% on average. Its competing phases and elements may have used any of our builds. Put on one zero, their energies agreed within 0.13 meV per atom in nine of ten, but about one magnetic run in fifty ended in another state."}, "notes": ["A learned potential took the relaxation's first steps, and DFT finished it. No distortion of lower symmetry was looked for, except any that an order of spins or orbitals brings, so the crystal may be unstable against one.", "The values with spin–orbit coupling rest on a further run, with no atom moved and the spins started along c. All the others leave it out. In our tests on six compounds, our DFT code and VASP differed by 0.01 eV per atom on average in the coupling's effect on the formation energy.", "The hull is built from a list of measured and predicted phases of these elements, in the same method. Most of those were relaxed by a learned potential and then loosely by DFT, which in a few left the potential's cell as it was.", "In our tests the cohesive energies of 22 transition metals missed by 0.4 eV per atom on average, and a compound carries its elements' errors in proportion.", "Our list of phases has no other structure of this formula, so none was compared.", "r²SCAN binds monovalent Cu in oxides too weakly against divalent Cu and the metal, by about 0.1 eV for each Cu atom in our test against measurement. So it makes Cu₂O unstable against CuO and Cu, though the real one is stable.", "Without a U, r²SCAN can turn an insulating oxide or halide with moments into a metal.", "The magnetic orders were compared without spin–orbit coupling, which is strong on Pt, and can change which is lowest.", "r²SCAN can give a metal moments that are too large, or that the real one lacks, and can choose the wrong order."], "caution": "Some of these results are doubtful; see the notes after them.", "values": {"formation_energy_eV_per_atom": -0.937, "energy_above_hull_meV_per_atom": 117, "cohesive_energy_eV_per_atom": 4.25, "band_gap_eV": 0.0, "states_at_fermi_level_per_eV_per_atom": 0.19, "unenhanced_sommerfeld_coefficient_mJ_per_K2_per_mol_of_atoms": 0.44, "density_g_per_cm3": 7.59, "volume_Å3_per_atom": 9.96, "magnetic_order": "ferrimagnetic", "kind_of_order_is_decided_in_this_method": false, "net_moment_μB_per_formula_unit": 3.0, "formation_energy_with_spin_orbit_eV_per_atom": -0.949, "band_gap_with_spin_orbit_eV": 0.0, "states_at_fermi_level_with_spin_orbit_per_eV_per_atom": 0.27, "dimensions_of_bonding": 3, "is_polar": false, "nearest_neighbours_Å": {"Mn–O": 1.88, "Pt–O": 1.97, "Cu–O": 2.02}, "neighbours": {"Cu": "6 O at 2.02 Å [CuO₆ octahedron, angles 86 to 94°]", "Mn": "6 O at 1.88 Å [MnO₆ octahedron]", "Pt": "6 O at 1.97 Å [PtO₆ octahedron, angles 82 to 95°]", "O": "1 Mn at 1.88 Å, 1 Pt at 1.97 Å and 1 Cu at 2.02 Å"}, "shortest_distances_of_other_pairs_Å": {"Mn–Pt": 2.85, "Cu–Mn": 3.55, "Cu–Pt": 3.55}, "lowest_mixture_of_other_formulas": [{"formula": "MnO2", "space_group": "P4_2/mnm", "share_of_atoms": 0.333, "formation_energy_eV_per_atom": -2.008, "structure_is_from": "the Materials Project"}, {"formula": "PtO2", "space_group": "Pnnm", "share_of_atoms": 0.333, "formation_energy_eV_per_atom": -0.625, "structure_is_from": "the Materials Project"}, {"formula": "Cu3O4", "space_group": "P2_1/c", "share_of_atoms": 0.259, "formation_energy_eV_per_atom": -0.668, "structure_is_by_analogy": true}, {"formula": "O2", "space_group": "C2/m", "share_of_atoms": 0.074, "formation_energy_eV_per_atom": -0.028, "structure_is_from": "the Materials Project"}], "energy_above_that_mixture_meV_per_atom": 117}, "structure": {"cell": {"a": 4.944, "c": 8.466}, "sites": [["Cu", "2b", 0, 0, 0], ["Mn", "2c", "1/3", "2/3", 0.25], ["Pt", "2d", "2/3", "1/3", 0.25], ["O", "12i", 0.0138, 0.3535, 0.127]], "relaxed_in": "r²SCAN", "before_relaxation": {"source": "a calculated one from the Alexandria database", "space_group": "P-31c", "cell": {"a": 5.036, "c": 8.636}, "sites": [["Cu", "2b", 0, 0, 0], ["Mn", "2c", "1/3", "2/3", 0.25], ["Pt", "2d", "2/3", "1/3", 0.25], ["O", "12i", 0.0092, 0.3551, 0.1261]]}}, "notes_on_the_results": {"notes": ["The states at the Fermi level are averaged over about 0.1 eV. Its bands overlap so little that this average may be what gives it most of them, so they and the Sommerfeld coefficient are only rough.", "Through its 6 O, Cu shares corners with 6 Mn and 6 Pt. Through its 6 O, Mn shares edges with 3 Pt, and corners with 6 Cu. Through its 6 O, Pt shares edges with 3 Mn, and corners with 6 Cu.", "The formation energy is relative to fcc Cu, antiferromagnetic δ-Mn (lower in r²SCAN than its usual form), fcc Pt and O₂ molecules.", "The magnetic order is undecided, since the lowest states are too close to rank with confidence.", "The Mn ions lie on a symmetry axis and, by a rough count from the net moment, may have their d level partly filled, and no run started from a Jahn–Teller distortion that alternates from ion to ion. So r²SCAN could have missed a gap that needs such a distortion, or an order of the orbitals or charges.", "In its magnetic order, a distortion shifts atoms by up to 0.05 Å, which is averaged out in the structure that is given. Before that averaging, Cu has 6 O (3 at 2.00 and 3 at 2.05 Å).", "It has no gap, as the valence and conduction bands overlap, by at least 0.05 eV.", "With spin–orbit coupling it has no gap, as the valence and conduction bands, of both spins together, overlap by at least 0.04 eV. Without it there is none, as they overlap by at least 0.05 eV. The two overlaps come from different k-points, so a change in them needn't all be the coupling's."]}, "run_times": {"relaxation_and_ground_state": ["The learned potential PET-OMat, first guess at the structure, which DFT may not use (18 atoms): 11 s on 4 vCPUs (AMD EPYC).", "Our DFT code, r²SCAN single point, 15 runs (18 atoms): from 14 s (75 k-points, spin-polarised) to 57 s (196 k-points, spin-polarised, light settings) on 4 vCPUs (AMD EPYC), summing to 8.0 min.", "Our DFT code, r²SCAN single point, 23 runs (spin-polarised): from 8 s (18 atoms, 196 k-points, light settings) to 49 s (18 atoms, 576 k-points) on 16 vCPUs (AMD EPYC), summing to 7.6 min.", "Our DFT code, r²SCAN relaxation, 5 runs (18 atoms, 320 k-points, spin-polarised): from 19 s (6 steps) to 78 s (8 steps) on 16 vCPUs (AMD EPYC), summing to 3.3 min.", "Our DFT code, r²SCAN single point with band energies, 4 runs (18 atoms, 600 k-points, spin-polarised): from 36 s (bands at 30 k-points) to 2.4 min (bands at 475 k-points) on 16 vCPUs (AMD EPYC), summing to 4.4 min.", "Our DFT code, r²SCAN single point with density of states (18 atoms, 144 k-points, 1,152-point k-mesh for the density of states, spin-polarised): 28 s on 16 vCPUs (AMD EPYC).", "Our DFT code, r²SCAN+SOC single point with density of states (18 atoms, 144 k-points, 1,152-point k-mesh for the density of states): 87 s on 16 vCPUs (AMD EPYC).", "Our DFT code, r²SCAN+SOC single point with band energies (18 atoms, 144 k-points, bands at 20 k-points): 38 s on 16 vCPUs (AMD EPYC).", "Together these used 5.3 vCPU-hours."]}}